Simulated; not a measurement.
{"formula": "TmZn", "space_group": "Pm-3m", "property": "the elastic constants, and the bulk, shear and Young's moduli", "method": {"name": "small strains, starting from the crystal as relaxed in PBEsol", "program": "our DFT code", "run_in": "PBEsol", "as_run": ["Our DFT code strained the relaxed crystal, in PBEsol."], "in_general": "The cell is strained slightly along each independent direction, its atoms are relaxed, and the elastic constants are read from the stresses, in the ground state's own method and magnetic order. The moduli are Hill's means for a dense polycrystal at 0 K. They say how a perfect crystal gives at first, and nothing of when it yields or breaks. Our DFT code, VASP or ABINIT gives the forces and stresses, and our own scripts fit the constants to them. Outside our DFT code they also relax the atoms, and they correct VASP's stress for its cutoff.", "caveats": ["Our PAW files hold the 4f electrons of Tm in the core, as those of a trivalent ion, so its 4f moments and levels are left out unless a method treats that shell by name."]}, "notes": ["Our DFT code strained the relaxed crystal, in PBEsol."], "values": {"bulk_modulus_in_GPa": 73, "shear_modulus_in_GPa": 37, "Young's_modulus_in_GPa": 95}, "structure": {"cell": {"a": 3.459}, "sites": [["Tm", "1a", 0, 0, 0], ["Zn", "1b", 0.5, 0.5, 0.5]], "relaxed_in": "PBEsol", "starting_structure": "a measured one from the Crystallography Open Database"}, "notes_on_the_results": {"notes": ["Elastic constants in GPa (atoms relaxed under strains of about 2%): C₁₁ = 103, C₁₂ = 57.6, C₄₄ = 51.1.", "A polycrystal, by Hill's mean: bulk modulus 72.7 GPa, shear modulus 36.9 GPa, Young's modulus 94.6 GPa, Poisson's ratio 0.28."]}, "run_times": {"this_calculation": ["Our DFT code, PBEsol relaxation in a fixed cell for the elastic constants, 2 runs (2 atoms, 24×24×24 k-mesh, 1 step): 12 to 21 s each on 16 vCPUs."]}}